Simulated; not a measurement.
{"material": "amorphous Al₀.₈In₀.₂O₁.₅ on 4H-SiC", "family": "amorphous insulators on GaN and silicon carbide", "design": {"channel": "4H-SiC", "host": "Al", "guest": "In", "share": 0.2, "nitrogen": 0}, "what": "one cell of amorphous Al₀.₈In₀.₂O₁.₅", "formula": "Al40In10O75", "method": "Quenched from the melt with the learned potential PET-MAD, which also gave the vibrations, and relaxed with its cell in r²SCAN (our DFT code). The gap with vibrations is from one snapshot, so its difference from the gap at rest is noisy. A gap is at Γ. It passes over one filled level for every 20 anions, and up to as many empty ones that are spread over fewer than ten atoms. Our DFT code is version 0.2.0, and VASP is version 6.6.1, in our patched build r10. PET-MAD gives forces in two ways, as the gradient of its energy and by a quicker direct prediction, which needn't agree with it. This cell was quenched with the gradient, and the glasses in the method's own check against measurements with the direct forces. The optical permittivity is from r²SCAN in VASP.", "check_against_measurements": {"summary": "Barriers for holes were compared with 18 photoemission values from three groups, mostly of simple oxides on GaN. A change of insulator within one group's values was 0.63 eV off, against 1.03 eV for predicting no change, but among the metal oxides alone it was hardly better than predicting no change. Barriers for electrons failed the same check (1.6 eV off, no better than no change), and oxynitrides, the interface's own dipole and the other properties are unchecked.", "properties": {"barrier for holes": {"bar": "missed, with an error in a change of 0.63 eV, where 0.5 was allowed and predicting no change gives 1.03", "least_change_taken_as_resolved": "0.65 eV"}}, "failed": {"barrier for electrons": "an error in a change of 1.63 eV, against a bar of 0.50 and 1.60 for predicting no change"}}, "known_limit": "Against 12 measured cases on GaN and SiC, ten of this method's conduction edges were within about 0.8 eV, as often high as low. MgO's was about 3 eV too low, and that of an oxide of Al and Ti 1.5 eV too high. So a change in the barrier for electrons between insulators was no better than predicting none.", "caveats": ["By our own rule, a cell is partly crystallised if its cations' strongest Bragg peak is over half a perfect crystal's. Glassy ones have 0.15 to 0.4 of it, and some lie between.", "The hybrid's gaps of these glasses can miss those of real films by about 2 eV either way. Silica's is 9.9 eV against a measured 8.9 (Afanas'ev and Stesmans, 2000), and MgO's barriers on GaN are 2.3 eV for holes and 0.1 for electrons, against a measured 1.2 and 2.8 (Supardan and colleagues, 2019)."], "quench_ps": 14.1, "partly_crystallised": false, "density_g_cm3": 3.843, "optical_permittivity_zz": 2.967, "gap_ev": {"r2scan": 3.188, "hse06": 4.276, "dielectric_dependent_pbe0": 5.892, "dielectric_dependent_pbe0_with_vibrations": 5.532}, "cations": {"Al": {"anions_around": 4.525, "median_bond_angstrom": 1.804}, "In": {"anions_around": 5.7, "median_bond_angstrom": 2.166}}, "largest_force_left_ev_angstrom": 0.031, "structure_from_learned_potential": {"lattice_angstrom": [[11.374, 0.0, 0.0], [0.0, 11.374, 0.0], [0.0, 0.0, 11.374]], "sites_fractional": [["O", 0.3018, 0.344, 0.7782], ["O", 0.3697, 0.4558, 0.0328], ["O", 0.5719, 0.0748, 0.0047], ["O", 0.3767, 0.3705, 0.4734], ["Al", 0.9953, 0.1127, 0.7157], ["In", 0.1703, 0.9082, 0.2876], ["Al", 0.6953, 0.8858, 0.4827], ["Al", 0.6418, 0.4999, 0.7445], ["O", 0.2417, 0.642, 0.0196], ["O", 0.0175, 0.8445, 0.9332], ["Al", 0.3468, 0.9227, 0.7638], ["In", 0.2993, 0.5272, 0.8754], ["In", 0.1764, 0.1812, 0.4138], ["O", 0.6392, 0.5032, 0.5809], ["O", 0.9976, 0.5428, 0.3428], ["O", 0.8314, 0.8863, 0.4008], ["O", 0.6783, 0.7539, 0.5612], ["Al", 0.2513, 0.1901, 0.7437], ["Al", 0.9016, 0.8294, 0.2555], ["Al", 0.3393, 0.7764, 0.0024], ["O", 0.9026, 0.4252, 0.9451], ["Al", 0.0396, 0.1764, 0.9481], ["Al", 0.3419, 0.5715, 0.1417], ["Al", 0.3019, 0.4249, 0.3484], ["O", 0.3579, 0.8913, 0.3146], ["Al", 0.1286, 0.8634, 0.591], ["Al", 0.4502, 0.8373, 0.2045], ["Al", 0.7669, 0.3959, 0.0338], ["O", 0.6889, 0.4972, 0.9256], ["O", 0.9118, 0.5674, 0.7472], ["O", 0.7618, 0.398, 0.7447], ["O", 0.845, 0.8532, 0.804], ["O", 0.981, 0.1772, 0.1032], ["Al", 0.048, 0.4566, 0.9864], ["O", 0.6452, 0.3841, 0.3524], ["In", 0.6227, 0.6648, 0.9807], ["O", 0.5396, 0.1632, 0.4385], ["O", 0.9057, 0.1436, 0.3675], ["Al", 0.8365, 0.5497, 0.8796], ["In", 0.6794, 0.9599, 0.1054], ["O", 0.8177, 0.4424, 0.1692], ["O", 0.1825, 0.0844, 0.263], ["O", 0.0574, 0.745, 0.6836], ["Al", 0.4517, 0.0165, 0.3752], ["Al", 0.9007, 0.4295, 0.666], ["Al", 0.0719, 0.593, 0.7247], ["Al", 0.1311, 0.685, 0.1284], ["O", 0.1104, 0.1852, 0.7936], ["Al", 0.7163, 0.4033, 0.4873], ["O", 0.0661, 0.9641, 0.7081], ["O", 0.4284, 0.6775, 0.8963], ["O", 0.6762, 0.8419, 0.952], ["O", 0.846, 0.8763, 0.1094], ["O", 0.1868, 0.8352, 0.1057], ["O", 0.1126, 0.5261, 0.8617], ["O", 0.0515, 0.7507, 0.266], ["O", 0.866, 0.445, 0.5116], ["O", 0.9356, 0.0808, 0.5711], ["Al", 0.6236, 0.1835, 0.9141], ["O", 0.7513, 0.1042, 0.1956], ["Al", 0.5699, 0.4738, 0.2493], ["Al", 0.8142, 0.2498, 0.8095], ["Al", 0.5884, 0.6383, 0.5183], ["O", 0.5066, 0.2843, 0.906], ["O", 0.7466, 0.2623, 0.9612], ["O", 0.5708, 0.3415, 0.1439], ["O", 0.6862, 0.1614, 0.7761], ["Al", 0.4395, 0.0658, 0.087], ["O", 0.4879, 0.8515, 0.7525], ["O", 0.1161, 0.3189, 0.9967], ["O", 0.6067, 0.824, 0.2087], ["O", 0.6195, 0.5845, 0.1463], ["O", 0.0897, 0.9419, 0.4622], ["O", 0.0251, 0.5688, 0.1], ["Al", 0.4848, 0.6941, 0.751], ["O", 0.8303, 0.6685, 0.9718], ["O", 0.0377, 0.2933, 0.465], ["O", 0.8244, 0.6872, 0.249], ["Al", 0.8497, 0.8199, 0.9627], ["Al", 0.0214, 0.4459, 0.4609], ["O", 0.0568, 0.4727, 0.619], ["O", 0.1463, 0.0685, 0.9941], ["Al", 0.1476, 0.9189, 0.9783], ["O", 0.4484, 0.6663, 0.5951], ["O", 0.4886, 0.4819, 0.7656], ["O", 0.1885, 0.4961, 0.4371], ["O", 0.2456, 0.5913, 0.6886], ["In", 0.6366, 0.1386, 0.6008], ["Al", 0.9028, 0.2207, 0.5096], ["Al", 0.1296, 0.6338, 0.362], ["O", 0.4888, 0.2449, 0.6486], ["Al", 0.9083, 0.1056, 0.2151], ["Al", 0.6693, 0.6886, 0.2501], ["Al", 0.944, 0.9994, 0.4285], ["Al", 0.9942, 0.8495, 0.7797], ["O", 0.6359, 0.6587, 0.775], ["O", 0.2677, 0.8641, 0.889], ["O", 0.9149, 0.1334, 0.8559], ["In", 0.6259, 0.21, 0.2788], ["Al", 0.2965, 0.703, 0.5853], ["O", 0.7495, 0.2544, 0.5176], ["O", 0.2211, 0.609, 0.2375], ["Al", 0.4564, 0.3325, 0.7691], ["O", 0.3621, 0.1987, 0.0756], ["O", 0.5649, 0.9262, 0.4216], ["O", 0.5977, 0.6155, 0.3659], ["O", 0.1856, 0.7254, 0.4786], ["O", 0.3389, 0.0959, 0.4505], ["Al", 0.9091, 0.5561, 0.212], ["In", 0.6773, 0.851, 0.7405], ["O", 0.2772, 0.8475, 0.6424], ["O", 0.9773, 0.9687, 0.2639], ["O", 0.4125, 0.4877, 0.259], ["Al", 0.4071, 0.2222, 0.5157], ["O", 0.5013, 0.0675, 0.2299], ["O", 0.9207, 0.2708, 0.6808], ["Al", 0.4486, 0.3245, 0.0472], ["In", 0.1803, 0.2096, 0.1336], ["In", 0.2425, 0.4182, 0.6051], ["O", 0.3436, 0.0732, 0.7661], ["O", 0.2441, 0.2315, 0.5909], ["O", 0.2237, 0.3136, 0.2817], ["O", 0.4175, 0.7067, 0.1295], ["O", 0.4103, 0.9146, 0.0708], ["O", 0.7088, 0.9762, 0.6095]]}, "structure_after_r2scan": {"lattice_angstrom": [[11.564, 0.211, 0.112], [0.211, 11.374, -0.178], [0.112, -0.178, 11.267]], "sites_fractional": [["O", 0.303, 0.3433, 0.7801], ["O", 0.3616, 0.4499, 0.0356], ["O", 0.5797, 0.0738, 0.9989], ["O", 0.3804, 0.3633, 0.4701], ["Al", 0.994, 0.1181, 0.7151], ["In", 0.1729, 0.9049, 0.2895], ["Al", 0.6981, 0.8836, 0.489], ["Al", 0.6357, 0.502, 0.7456], ["O", 0.2384, 0.6423, 0.0182], ["O", 0.0135, 0.8458, 0.934], ["Al", 0.3398, 0.926, 0.7661], ["In", 0.2993, 0.5243, 0.8731], ["In", 0.186, 0.1794, 0.4128], ["O", 0.6413, 0.5071, 0.5818], ["O", 0.0021, 0.5449, 0.3452], ["O", 0.8342, 0.8893, 0.4076], ["O", 0.6788, 0.7543, 0.5683], ["Al", 0.2471, 0.1946, 0.7439], ["Al", 0.9002, 0.8305, 0.2582], ["Al", 0.3313, 0.7731, 0.9956], ["O", 0.9046, 0.4243, 0.9379], ["Al", 0.0358, 0.1812, 0.9493], ["Al", 0.3394, 0.5716, 0.1408], ["Al", 0.3068, 0.4191, 0.3465], ["O", 0.3636, 0.8871, 0.3083], ["Al", 0.1277, 0.8626, 0.5899], ["Al", 0.4518, 0.8309, 0.1913], ["Al", 0.7745, 0.4082, 0.0378], ["O", 0.6892, 0.502, 0.9342], ["O", 0.9183, 0.5743, 0.7454], ["O", 0.7709, 0.4206, 0.7504], ["O", 0.8431, 0.8541, 0.8053], ["O", 0.9794, 0.1804, 0.107], ["Al", 0.0473, 0.4577, 0.9813], ["O", 0.6488, 0.3854, 0.3515], ["In", 0.6279, 0.6699, 0.9943], ["O", 0.5471, 0.1563, 0.4356], ["O", 0.8987, 0.1475, 0.3692], ["Al", 0.8314, 0.5456, 0.8695], ["In", 0.677, 0.9595, 0.1131], ["O", 0.8311, 0.4439, 0.173], ["O", 0.1768, 0.0798, 0.2615], ["O", 0.0591, 0.7464, 0.6825], ["Al", 0.4611, 0.0062, 0.3689], ["Al", 0.9068, 0.4369, 0.6621], ["Al", 0.074, 0.5947, 0.7232], ["Al", 0.1278, 0.6861, 0.1276], ["O", 0.107, 0.1892, 0.7908], ["Al", 0.7206, 0.4068, 0.4847], ["O", 0.0591, 0.9657, 0.7079], ["O", 0.4082, 0.6751, 0.8821], ["O", 0.6759, 0.8419, 0.9526], ["O", 0.842, 0.8713, 0.113], ["O", 0.183, 0.8365, 0.1057], ["O", 0.1145, 0.5238, 0.8578], ["O", 0.0479, 0.751, 0.2677], ["O", 0.8705, 0.44, 0.5066], ["O", 0.9329, 0.0871, 0.5719], ["Al", 0.6309, 0.1902, 0.9203], ["O", 0.7532, 0.1045, 0.1935], ["Al", 0.5638, 0.4719, 0.2548], ["Al", 0.8178, 0.266, 0.8147], ["Al", 0.5891, 0.6426, 0.5232], ["O", 0.5036, 0.2787, 0.9126], ["O", 0.7453, 0.2736, 0.9697], ["O", 0.5498, 0.3325, 0.1581], ["O", 0.6914, 0.1851, 0.776], ["Al", 0.4454, 0.0578, 0.0772], ["O", 0.484, 0.8601, 0.7591], ["O", 0.1124, 0.3184, 0.9995], ["O", 0.6058, 0.8075, 0.1916], ["O", 0.6255, 0.5713, 0.1525], ["O", 0.0888, 0.9425, 0.4621], ["O", 0.0257, 0.5709, 0.0989], ["Al", 0.4816, 0.7057, 0.7527], ["O", 0.8297, 0.6658, 0.9681], ["O", 0.0414, 0.2889, 0.4595], ["O", 0.8239, 0.688, 0.2551], ["Al", 0.8491, 0.8161, 0.9628], ["Al", 0.028, 0.4423, 0.4556], ["O", 0.0595, 0.4727, 0.6135], ["O", 0.1401, 0.069, 0.99], ["Al", 0.14, 0.919, 0.9794], ["O", 0.4482, 0.6693, 0.5984], ["O", 0.4919, 0.4678, 0.7673], ["O", 0.1907, 0.493, 0.4323], ["O", 0.2439, 0.5896, 0.6827], ["In", 0.6441, 0.1439, 0.6015], ["Al", 0.9039, 0.2284, 0.5103], ["Al", 0.1299, 0.6336, 0.3629], ["O", 0.4856, 0.2326, 0.6497], ["Al", 0.907, 0.1076, 0.2157], ["Al", 0.6714, 0.6811, 0.2544], ["Al", 0.9432, 0.0036, 0.4283], ["Al", 0.9901, 0.8533, 0.7793], ["O", 0.6265, 0.6593, 0.7811], ["O", 0.2597, 0.8655, 0.8877], ["O", 0.9139, 0.1439, 0.8567], ["In", 0.6258, 0.2096, 0.2788], ["Al", 0.2962, 0.7012, 0.5858], ["O", 0.7498, 0.2613, 0.5244], ["O", 0.2196, 0.6149, 0.2353], ["Al", 0.4566, 0.3225, 0.7742], ["O", 0.3598, 0.1875, 0.0748], ["O", 0.5742, 0.916, 0.4151], ["O", 0.5955, 0.6179, 0.3704], ["O", 0.1882, 0.7261, 0.4778], ["O", 0.3485, 0.0925, 0.4428], ["Al", 0.9152, 0.5584, 0.2158], ["In", 0.6741, 0.8533, 0.7507], ["O", 0.2743, 0.8483, 0.6431], ["O", 0.9736, 0.969, 0.2632], ["O", 0.4091, 0.4966, 0.2648], ["Al", 0.4128, 0.2157, 0.5132], ["O", 0.5114, 0.0507, 0.2203], ["O", 0.922, 0.2796, 0.6813], ["Al", 0.4382, 0.3164, 0.0539], ["In", 0.178, 0.2038, 0.1318], ["In", 0.2454, 0.4171, 0.6028], ["O", 0.3359, 0.0756, 0.7685], ["O", 0.2468, 0.2315, 0.5892], ["O", 0.2347, 0.3064, 0.2784], ["O", 0.4191, 0.6994, 0.1164], ["O", 0.4111, 0.9082, 0.0597], ["O", 0.7013, 0.976, 0.6185]]}, "run_times": ["r²SCAN and HSE06 on the channel's crystal in our DFT code (8 atoms): 8 s on 16 vCPUs (Intel Xeon).", "melt and quench of the insulator on the channel with PET-MAD, 10 runs (295 atoms): 730 to 3,241 s each on 16 vCPUs (AMD EPYC, Intel Xeon).", "r²SCAN relaxation of the stack in our DFT code, 10 runs (391 atoms): 128 to 475 s each on 16 vCPUs (AMD EPYC, Intel Xeon).", "melt, quench and vibrations of the glass with PET-MAD, on its energy's gradient, 6 runs (125 atoms): 5,043 to 5,332 s each on 4 vCPUs (AMD EPYC).", "r²SCAN relaxation of the glass in our DFT code, 6 runs (125 atoms): 75 to 488 s each on 16 vCPUs (AMD EPYC, Intel Xeon).", "levels of the glass in our DFT code, once with HSE06 and twice with dielectric-dependent PBE0, 6 runs (125 atoms): 154 to 450 s each on 16 vCPUs (AMD EPYC, Intel Xeon)."]}